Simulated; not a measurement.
{"series": "O K edges: oxygen vacancies in amorphous In–Ga–Zn oxides with In:Ga = 3:1", "what_changes": "Zn's share of the cations, and the rate of cooling where the members' names differ in it", "about": "These values are gathered from the members' own records, and the series may have further members that aren't given here. A pair of members is compared in the methods that have both. The methods disagree on it if two put it in opposite orders, each by more than any stated margin, and it's otherwise too close to tell if one is within that margin. Signs are counted likewise. A percentage is null where the mean size is within the margin. Agreement between methods doesn't show that they're right.", "quantities": [{"quantity": "the mean over a film of the change from the perfect film in the edge of the most changed O within 4 Å at charge +2, in eV", "methods_and_checks": ["Plane-wave PAW DFT in VASP 6.6.1, with the potentials In_d, Ga_d_GW, Zn, O and H, at 450 eV, in a periodic amorphous cell of about 72 metal atoms, made self-consistent at the one k-point (¼, ¼, ¼). Each run begins with a rough one in PBEsol, which in a charged cell gives a BRMIX warning, as it starts from neutral atoms. Every run is a single point at a structure that r²SCAN relaxed in our DFT code, in a cell that a learned potential had quenched. A defect's structure is a minimum from a search about one site. It needn't be the lowest there, nor its charge the stable one. The cell has one defect for about 100 O, and a uniform background cancels any charge. Its O are matched to the perfect film's by the least movement, which also names any vacant site, and a distance from the defect is from the nearest of that site and its H. The O K edge is the absorption of X-rays by one O's 1s electron, in the dipole approximation, as the mean of three polarisations. The cell is made self-consistent, without spin, with a whole 1s electron or half of one taken from that O and from the cell, in the meta-GGA r²SCAN or LAK. With that density held, the empty levels are found at four special k-points. A line's energy is its level, plus the cost in total energy of the whole hole in the same functional, plus one constant for each method, which puts crystalline ZnO's highest peak at 537.6 eV, the median of seven published spectra, which span 1.1 eV. Lines are Gaussians, 1 eV wide at half height, and there are no vibrations or excitations of a second electron. Everything is for 528 to 548 eV. The edge is where the cross-section first reaches 0.25 Mb, the mean energy is weighted by it, and a peak is a maximum that stands out by 3% of the highest. An initial-state shift is the depth of r²SCAN's 1s level with no hole, less the mean in the perfect cell. For that, the levels of the half of the atoms that lie furthest from the defect are aligned with the perfect cell's. The O is the hydroxyl's, or at a vacancy the one within 4 Å whose level the vacancy changes most, up or down. It's compared with the O at the same site of the perfect film. A film's spectrum would be the mean over all its O. In, Ga and Zn count as bonded to O within 2.65, 2.35 and 2.5 Å, and to H within 2.45, 2.2 and 2.25, and H to O within 1.3. At three sites in r²SCAN with a whole hole, a 3×3×3 mesh in place of the four k-points changed the cross-section by 1% on average, and moved the edge and peaks by at most 0.1 eV, though a faint peak can come or go. No larger cell was tried, and no second code has repeated a spectrum. Six measured peaks of crystalline β-Ga₂O₃, In₂O₃ and Mg(OH)₂ were compared with our nearest ones. On the scale that we had fixed beforehand, from the highest peaks of ZnO and MgO, r²SCAN's with a whole hole were 1.0 eV off on average, or 30% of the peaks' spacing, which misses our bar of 15%. That matched different peaks of MgO, so after seeing the spectra we set the scale here on ZnO alone. On it the miss is 0.5 eV (15%) with a whole hole in either functional, which is no fresh test. Half a hole does as well on the oxides, but gives no separate first peak in the hydroxide. The heights weren't checked, and we found no measured spectrum of a film like these or of a defect. Sites with no such form, which can be most of them, give no value. Two sites that lead to one form count once, and a quantity is over those that have it in all its methods. The methods share their atoms, so they can agree on a difference that is only the sample's scatter."], "members": [{"member": "In:Ga:Zn = 3:1:0, cooled at 10 K/ps", "note": "Over 35 values, with a standard error of about 0.05. In 14, the form leaves a lasting rearrangement of the film. In 8, the form lies over another that a wider search found at its site. In 2, the form relaxes to another structure in HSE06.", "r²SCAN, whole hole": -0.14, "r²SCAN, half a hole": -0.17, "LAK, whole hole": -0.18}, {"member": "In:Ga:Zn = 3:1:1, cooled at 10 K/ps", "note": "Over 34 values, with a standard error of about 0.07. In 10, the form leaves a lasting rearrangement of the film. In 1, the form relaxes to another structure in HSE06. In 5, the form lies over another that a wider search found at its site.", "r²SCAN, whole hole": -0.1, "r²SCAN, half a hole": -0.15, "LAK, whole hole": -0.14}, {"member": "In:Ga:Zn = 3:1:2, cooled at 10 K/ps", "note": "Over 29 values, with a standard error of about 0.08. In 2, the form lies over another that a wider search found at its site. In 10, the form leaves a lasting rearrangement of the film. In 1, the form relaxes to another structure in HSE06.", "r²SCAN, whole hole": -0.07, "r²SCAN, half a hole": -0.11, "LAK, whole hole": -0.12}], "agreement": {"margin": 0.12, "all methods": {"on_each_member's_sign": {"agree": 1, "disagree": 0, "too_close_to_tell": 2}, "on_each_pair's_order": {"agree": 0, "disagree": 0, "too_close_to_tell": 3}}, "r²SCAN, half a hole against r²SCAN, whole hole": {"on_each_member's_sign": {"agree": 1, "disagree": 0, "too_close_to_tell": 2}, "on_each_pair's_order": {"agree": 0, "disagree": 0, "too_close_to_tell": 3}, "mean_difference": -0.04, "mean_absolute_difference_as_percent_of_the_mean_size": null, "mean_absolute_difference_in_changes_between_members_as_percent_of_their_mean_size": null}, "LAK, whole hole against r²SCAN, whole hole": {"on_each_member's_sign": {"agree": 1, "disagree": 0, "too_close_to_tell": 2}, "on_each_pair's_order": {"agree": 0, "disagree": 0, "too_close_to_tell": 3}, "mean_difference": -0.0433, "mean_absolute_difference_as_percent_of_the_mean_size": null, "mean_absolute_difference_in_changes_between_members_as_percent_of_their_mean_size": null}}}, {"quantity": "the mean over a film of the change from the perfect film in the edge of the most changed O within 4 Å at charge 0, in eV", "methods_and_checks": ["Plane-wave PAW DFT in VASP 6.6.1, with the potentials In_d, Ga_d_GW, Zn, O and H, at 450 eV, in a periodic amorphous cell of about 72 metal atoms, made self-consistent at the one k-point (¼, ¼, ¼). Each run begins with a rough one in PBEsol, which in a charged cell gives a BRMIX warning, as it starts from neutral atoms. Every run is a single point at a structure that r²SCAN relaxed in our DFT code, in a cell that a learned potential had quenched. A defect's structure is a minimum from a search about one site. It needn't be the lowest there, nor its charge the stable one. The cell has one defect for about 100 O, and a uniform background cancels any charge. Its O are matched to the perfect film's by the least movement, which also names any vacant site, and a distance from the defect is from the nearest of that site and its H. The O K edge is the absorption of X-rays by one O's 1s electron, in the dipole approximation, as the mean of three polarisations. The cell is made self-consistent, without spin, with a whole 1s electron or half of one taken from that O and from the cell, in the meta-GGA r²SCAN or LAK. With that density held, the empty levels are found at four special k-points. A line's energy is its level, plus the cost in total energy of the whole hole in the same functional, plus one constant for each method, which puts crystalline ZnO's highest peak at 537.6 eV, the median of seven published spectra, which span 1.1 eV. Lines are Gaussians, 1 eV wide at half height, and there are no vibrations or excitations of a second electron. Everything is for 528 to 548 eV. The edge is where the cross-section first reaches 0.25 Mb, the mean energy is weighted by it, and a peak is a maximum that stands out by 3% of the highest. An initial-state shift is the depth of r²SCAN's 1s level with no hole, less the mean in the perfect cell. For that, the levels of the half of the atoms that lie furthest from the defect are aligned with the perfect cell's. The O is the hydroxyl's, or at a vacancy the one within 4 Å whose level the vacancy changes most, up or down. It's compared with the O at the same site of the perfect film. A film's spectrum would be the mean over all its O. In, Ga and Zn count as bonded to O within 2.65, 2.35 and 2.5 Å, and to H within 2.45, 2.2 and 2.25, and H to O within 1.3. At three sites in r²SCAN with a whole hole, a 3×3×3 mesh in place of the four k-points changed the cross-section by 1% on average, and moved the edge and peaks by at most 0.1 eV, though a faint peak can come or go. No larger cell was tried, and no second code has repeated a spectrum. Six measured peaks of crystalline β-Ga₂O₃, In₂O₃ and Mg(OH)₂ were compared with our nearest ones. On the scale that we had fixed beforehand, from the highest peaks of ZnO and MgO, r²SCAN's with a whole hole were 1.0 eV off on average, or 30% of the peaks' spacing, which misses our bar of 15%. That matched different peaks of MgO, so after seeing the spectra we set the scale here on ZnO alone. On it the miss is 0.5 eV (15%) with a whole hole in either functional, which is no fresh test. Half a hole does as well on the oxides, but gives no separate first peak in the hydroxide. The heights weren't checked, and we found no measured spectrum of a film like these or of a defect. Sites with no such form, which can be most of them, give no value. Two sites that lead to one form count once, and a quantity is over those that have it in all its methods. The methods share their atoms, so they can agree on a difference that is only the sample's scatter."], "members": [{"member": "In:Ga:Zn = 3:1:0, cooled at 10 K/ps", "note": "Over 28 values, with a standard error of about 0.07. In 12, the form is shallow in r²SCAN, and may ionise in a larger cell. In 2, the form leaves a lasting rearrangement of the film. In 2, the form relaxes to another structure in HSE06.", "r²SCAN, whole hole": -0.31, "r²SCAN, half a hole": -0.43, "LAK, whole hole": -0.33}, {"member": "In:Ga:Zn = 3:1:1, cooled at 10 K/ps", "note": "Over 31 values, with a standard error of about 0.05. In 9, the form is shallow in r²SCAN, and may ionise in a larger cell. In 1, the form lies over another that a wider search found at its site. In 5, the form leaves a lasting rearrangement of the film. In 1, the form relaxes to another structure in HSE06.", "r²SCAN, whole hole": -0.33, "r²SCAN, half a hole": -0.45, "LAK, whole hole": -0.35}, {"member": "In:Ga:Zn = 3:1:2, cooled at 10 K/ps", "note": "Over 24 values, with a standard error of about 0.08. In 8, the form is shallow in r²SCAN, and may ionise in a larger cell. In 6, the form leaves a lasting rearrangement of the film.", "r²SCAN, whole hole": -0.32, "r²SCAN, half a hole": -0.43, "LAK, whole hole": -0.34}], "agreement": {"margin": 0.11, "all methods": {"on_each_member's_sign": {"agree": 3, "disagree": 0}, "on_each_pair's_order": {"agree": 0, "disagree": 0, "too_close_to_tell": 3}}, "r²SCAN, half a hole against r²SCAN, whole hole": {"on_each_member's_sign": {"agree": 3, "disagree": 0}, "on_each_pair's_order": {"agree": 0, "disagree": 0, "too_close_to_tell": 3}, "mean_difference": -0.117, "mean_absolute_difference_as_percent_of_the_mean_size": 36.5, "mean_absolute_difference_in_changes_between_members_as_percent_of_their_mean_size": null}, "LAK, whole hole against r²SCAN, whole hole": {"on_each_member's_sign": {"agree": 3, "disagree": 0}, "on_each_pair's_order": {"agree": 0, "disagree": 0, "too_close_to_tell": 3}, "mean_difference": -0.02, "mean_absolute_difference_as_percent_of_the_mean_size": 6.2, "mean_absolute_difference_in_changes_between_members_as_percent_of_their_mean_size": null}}}, {"quantity": "the mean over a film of the change from the perfect film in the mean energy of the most changed O within 4 Å at charge +2, in eV", "methods_and_checks": ["Plane-wave PAW DFT in VASP 6.6.1, with the potentials In_d, Ga_d_GW, Zn, O and H, at 450 eV, in a periodic amorphous cell of about 72 metal atoms, made self-consistent at the one k-point (¼, ¼, ¼). Each run begins with a rough one in PBEsol, which in a charged cell gives a BRMIX warning, as it starts from neutral atoms. Every run is a single point at a structure that r²SCAN relaxed in our DFT code, in a cell that a learned potential had quenched. A defect's structure is a minimum from a search about one site. It needn't be the lowest there, nor its charge the stable one. The cell has one defect for about 100 O, and a uniform background cancels any charge. Its O are matched to the perfect film's by the least movement, which also names any vacant site, and a distance from the defect is from the nearest of that site and its H. The O K edge is the absorption of X-rays by one O's 1s electron, in the dipole approximation, as the mean of three polarisations. The cell is made self-consistent, without spin, with a whole 1s electron or half of one taken from that O and from the cell, in the meta-GGA r²SCAN or LAK. With that density held, the empty levels are found at four special k-points. A line's energy is its level, plus the cost in total energy of the whole hole in the same functional, plus one constant for each method, which puts crystalline ZnO's highest peak at 537.6 eV, the median of seven published spectra, which span 1.1 eV. Lines are Gaussians, 1 eV wide at half height, and there are no vibrations or excitations of a second electron. Everything is for 528 to 548 eV. The edge is where the cross-section first reaches 0.25 Mb, the mean energy is weighted by it, and a peak is a maximum that stands out by 3% of the highest. An initial-state shift is the depth of r²SCAN's 1s level with no hole, less the mean in the perfect cell. For that, the levels of the half of the atoms that lie furthest from the defect are aligned with the perfect cell's. The O is the hydroxyl's, or at a vacancy the one within 4 Å whose level the vacancy changes most, up or down. It's compared with the O at the same site of the perfect film. A film's spectrum would be the mean over all its O. In, Ga and Zn count as bonded to O within 2.65, 2.35 and 2.5 Å, and to H within 2.45, 2.2 and 2.25, and H to O within 1.3. At three sites in r²SCAN with a whole hole, a 3×3×3 mesh in place of the four k-points changed the cross-section by 1% on average, and moved the edge and peaks by at most 0.1 eV, though a faint peak can come or go. No larger cell was tried, and no second code has repeated a spectrum. Six measured peaks of crystalline β-Ga₂O₃, In₂O₃ and Mg(OH)₂ were compared with our nearest ones. On the scale that we had fixed beforehand, from the highest peaks of ZnO and MgO, r²SCAN's with a whole hole were 1.0 eV off on average, or 30% of the peaks' spacing, which misses our bar of 15%. That matched different peaks of MgO, so after seeing the spectra we set the scale here on ZnO alone. On it the miss is 0.5 eV (15%) with a whole hole in either functional, which is no fresh test. Half a hole does as well on the oxides, but gives no separate first peak in the hydroxide. The heights weren't checked, and we found no measured spectrum of a film like these or of a defect. Sites with no such form, which can be most of them, give no value. Two sites that lead to one form count once, and a quantity is over those that have it in all its methods. The methods share their atoms, so they can agree on a difference that is only the sample's scatter."], "members": [{"member": "In:Ga:Zn = 3:1:0, cooled at 10 K/ps", "note": "Over 35 values, with a standard error of about 0.04. In 14, the form leaves a lasting rearrangement of the film. In 8, the form lies over another that a wider search found at its site. In 2, the form relaxes to another structure in HSE06.", "r²SCAN, whole hole": -0.1, "r²SCAN, half a hole": -0.15, "LAK, whole hole": -0.11}, {"member": "In:Ga:Zn = 3:1:1, cooled at 10 K/ps", "note": "Over 34 values, with a standard error of about 0.03. In 10, the form leaves a lasting rearrangement of the film. In 1, the form relaxes to another structure in HSE06. In 5, the form lies over another that a wider search found at its site.", "r²SCAN, whole hole": -0.09, "r²SCAN, half a hole": -0.14, "LAK, whole hole": -0.11}, {"member": "In:Ga:Zn = 3:1:2, cooled at 10 K/ps", "note": "Over 29 values, with a standard error of about 0.05. In 2, the form lies over another that a wider search found at its site. In 10, the form leaves a lasting rearrangement of the film. In 1, the form relaxes to another structure in HSE06.", "r²SCAN, whole hole": -0.07, "r²SCAN, half a hole": -0.1, "LAK, whole hole": -0.08}], "agreement": {"margin": 0.07, "all methods": {"on_each_member's_sign": {"agree": 2, "disagree": 0, "too_close_to_tell": 1}, "on_each_pair's_order": {"agree": 0, "disagree": 0, "too_close_to_tell": 3}}, "r²SCAN, half a hole against r²SCAN, whole hole": {"on_each_member's_sign": {"agree": 2, "disagree": 0, "too_close_to_tell": 1}, "on_each_pair's_order": {"agree": 0, "disagree": 0, "too_close_to_tell": 3}, "mean_difference": -0.0433, "mean_absolute_difference_as_percent_of_the_mean_size": 50.0, "mean_absolute_difference_in_changes_between_members_as_percent_of_their_mean_size": null}, "LAK, whole hole against r²SCAN, whole hole": {"on_each_member's_sign": {"agree": 2, "disagree": 0, "too_close_to_tell": 1}, "on_each_pair's_order": {"agree": 0, "disagree": 0, "too_close_to_tell": 3}, "mean_difference": -0.0133, "mean_absolute_difference_as_percent_of_the_mean_size": 15.4, "mean_absolute_difference_in_changes_between_members_as_percent_of_their_mean_size": null}}}, {"quantity": "the mean over a film of the change from the perfect film in the mean energy of the most changed O within 4 Å at charge 0, in eV", "methods_and_checks": ["Plane-wave PAW DFT in VASP 6.6.1, with the potentials In_d, Ga_d_GW, Zn, O and H, at 450 eV, in a periodic amorphous cell of about 72 metal atoms, made self-consistent at the one k-point (¼, ¼, ¼). Each run begins with a rough one in PBEsol, which in a charged cell gives a BRMIX warning, as it starts from neutral atoms. Every run is a single point at a structure that r²SCAN relaxed in our DFT code, in a cell that a learned potential had quenched. A defect's structure is a minimum from a search about one site. It needn't be the lowest there, nor its charge the stable one. The cell has one defect for about 100 O, and a uniform background cancels any charge. Its O are matched to the perfect film's by the least movement, which also names any vacant site, and a distance from the defect is from the nearest of that site and its H. The O K edge is the absorption of X-rays by one O's 1s electron, in the dipole approximation, as the mean of three polarisations. The cell is made self-consistent, without spin, with a whole 1s electron or half of one taken from that O and from the cell, in the meta-GGA r²SCAN or LAK. With that density held, the empty levels are found at four special k-points. A line's energy is its level, plus the cost in total energy of the whole hole in the same functional, plus one constant for each method, which puts crystalline ZnO's highest peak at 537.6 eV, the median of seven published spectra, which span 1.1 eV. Lines are Gaussians, 1 eV wide at half height, and there are no vibrations or excitations of a second electron. Everything is for 528 to 548 eV. The edge is where the cross-section first reaches 0.25 Mb, the mean energy is weighted by it, and a peak is a maximum that stands out by 3% of the highest. An initial-state shift is the depth of r²SCAN's 1s level with no hole, less the mean in the perfect cell. For that, the levels of the half of the atoms that lie furthest from the defect are aligned with the perfect cell's. The O is the hydroxyl's, or at a vacancy the one within 4 Å whose level the vacancy changes most, up or down. It's compared with the O at the same site of the perfect film. A film's spectrum would be the mean over all its O. In, Ga and Zn count as bonded to O within 2.65, 2.35 and 2.5 Å, and to H within 2.45, 2.2 and 2.25, and H to O within 1.3. At three sites in r²SCAN with a whole hole, a 3×3×3 mesh in place of the four k-points changed the cross-section by 1% on average, and moved the edge and peaks by at most 0.1 eV, though a faint peak can come or go. No larger cell was tried, and no second code has repeated a spectrum. Six measured peaks of crystalline β-Ga₂O₃, In₂O₃ and Mg(OH)₂ were compared with our nearest ones. On the scale that we had fixed beforehand, from the highest peaks of ZnO and MgO, r²SCAN's with a whole hole were 1.0 eV off on average, or 30% of the peaks' spacing, which misses our bar of 15%. That matched different peaks of MgO, so after seeing the spectra we set the scale here on ZnO alone. On it the miss is 0.5 eV (15%) with a whole hole in either functional, which is no fresh test. Half a hole does as well on the oxides, but gives no separate first peak in the hydroxide. The heights weren't checked, and we found no measured spectrum of a film like these or of a defect. Sites with no such form, which can be most of them, give no value. Two sites that lead to one form count once, and a quantity is over those that have it in all its methods. The methods share their atoms, so they can agree on a difference that is only the sample's scatter."], "members": [{"member": "In:Ga:Zn = 3:1:0, cooled at 10 K/ps", "note": "Over 28 values, with a standard error of about 0.03. In 12, the form is shallow in r²SCAN, and may ionise in a larger cell. In 2, the form leaves a lasting rearrangement of the film. In 2, the form relaxes to another structure in HSE06.", "r²SCAN, whole hole": -0.05, "r²SCAN, half a hole": -0.15, "LAK, whole hole": -0.05}, {"member": "In:Ga:Zn = 3:1:1, cooled at 10 K/ps", "note": "Over 31 values, with a standard error of about 0.04. In 9, the form is shallow in r²SCAN, and may ionise in a larger cell. In 1, the form lies over another that a wider search found at its site. In 5, the form leaves a lasting rearrangement of the film. In 1, the form relaxes to another structure in HSE06.", "r²SCAN, whole hole": -0.07, "r²SCAN, half a hole": -0.17, "LAK, whole hole": -0.07}, {"member": "In:Ga:Zn = 3:1:2, cooled at 10 K/ps", "note": "Over 24 values, with a standard error of about 0.04. In 8, the form is shallow in r²SCAN, and may ionise in a larger cell. In 6, the form leaves a lasting rearrangement of the film.", "r²SCAN, whole hole": -0.04, "r²SCAN, half a hole": -0.14, "LAK, whole hole": -0.04}], "agreement": {"margin": 0.06, "all methods": {"on_each_member's_sign": {"agree": 1, "disagree": 0, "too_close_to_tell": 2}, "on_each_pair's_order": {"agree": 0, "disagree": 0, "too_close_to_tell": 3}}, "r²SCAN, half a hole against r²SCAN, whole hole": {"on_each_member's_sign": {"agree": 1, "disagree": 0, "too_close_to_tell": 2}, "on_each_pair's_order": {"agree": 0, "disagree": 0, "too_close_to_tell": 3}, "mean_difference": -0.1, "mean_absolute_difference_as_percent_of_the_mean_size": null, "mean_absolute_difference_in_changes_between_members_as_percent_of_their_mean_size": null}, "LAK, whole hole against r²SCAN, whole hole": {"on_each_member's_sign": {"agree": 1, "disagree": 0, "too_close_to_tell": 2}, "on_each_pair's_order": {"agree": 0, "disagree": 0, "too_close_to_tell": 3}, "mean_difference": 0.0, "mean_absolute_difference_as_percent_of_the_mean_size": null, "mean_absolute_difference_in_changes_between_members_as_percent_of_their_mean_size": null}}}, {"quantity": "the mean over a film of the edge of the most changed O within 4 Å at charge +2, in eV", "methods_and_checks": ["Plane-wave PAW DFT in VASP 6.6.1, with the potentials In_d, Ga_d_GW, Zn, O and H, at 450 eV, in a periodic amorphous cell of about 72 metal atoms, made self-consistent at the one k-point (¼, ¼, ¼). Each run begins with a rough one in PBEsol, which in a charged cell gives a BRMIX warning, as it starts from neutral atoms. Every run is a single point at a structure that r²SCAN relaxed in our DFT code, in a cell that a learned potential had quenched. A defect's structure is a minimum from a search about one site. It needn't be the lowest there, nor its charge the stable one. The cell has one defect for about 100 O, and a uniform background cancels any charge. Its O are matched to the perfect film's by the least movement, which also names any vacant site, and a distance from the defect is from the nearest of that site and its H. The O K edge is the absorption of X-rays by one O's 1s electron, in the dipole approximation, as the mean of three polarisations. The cell is made self-consistent, without spin, with a whole 1s electron or half of one taken from that O and from the cell, in the meta-GGA r²SCAN or LAK. With that density held, the empty levels are found at four special k-points. A line's energy is its level, plus the cost in total energy of the whole hole in the same functional, plus one constant for each method, which puts crystalline ZnO's highest peak at 537.6 eV, the median of seven published spectra, which span 1.1 eV. Lines are Gaussians, 1 eV wide at half height, and there are no vibrations or excitations of a second electron. Everything is for 528 to 548 eV. The edge is where the cross-section first reaches 0.25 Mb, the mean energy is weighted by it, and a peak is a maximum that stands out by 3% of the highest. An initial-state shift is the depth of r²SCAN's 1s level with no hole, less the mean in the perfect cell. For that, the levels of the half of the atoms that lie furthest from the defect are aligned with the perfect cell's. The O is the hydroxyl's, or at a vacancy the one within 4 Å whose level the vacancy changes most, up or down. It's compared with the O at the same site of the perfect film. A film's spectrum would be the mean over all its O. In, Ga and Zn count as bonded to O within 2.65, 2.35 and 2.5 Å, and to H within 2.45, 2.2 and 2.25, and H to O within 1.3. At three sites in r²SCAN with a whole hole, a 3×3×3 mesh in place of the four k-points changed the cross-section by 1% on average, and moved the edge and peaks by at most 0.1 eV, though a faint peak can come or go. No larger cell was tried, and no second code has repeated a spectrum. Six measured peaks of crystalline β-Ga₂O₃, In₂O₃ and Mg(OH)₂ were compared with our nearest ones. On the scale that we had fixed beforehand, from the highest peaks of ZnO and MgO, r²SCAN's with a whole hole were 1.0 eV off on average, or 30% of the peaks' spacing, which misses our bar of 15%. That matched different peaks of MgO, so after seeing the spectra we set the scale here on ZnO alone. On it the miss is 0.5 eV (15%) with a whole hole in either functional, which is no fresh test. Half a hole does as well on the oxides, but gives no separate first peak in the hydroxide. The heights weren't checked, and we found no measured spectrum of a film like these or of a defect. Sites with no such form, which can be most of them, give no value. Two sites that lead to one form count once, and a quantity is over those that have it in all its methods. The methods share their atoms, so they can agree on a difference that is only the sample's scatter."], "members": [{"member": "In:Ga:Zn = 3:1:0, cooled at 10 K/ps", "note": "Over 35 values, with a standard error of about 0.08. In 14, the form leaves a lasting rearrangement of the film. In 8, the form lies over another that a wider search found at its site. In 2, the form relaxes to another structure in HSE06.", "r²SCAN, whole hole": 531.68, "r²SCAN, half a hole": 531.54, "LAK, whole hole": 531.6}, {"member": "In:Ga:Zn = 3:1:1, cooled at 10 K/ps", "note": "Over 34 values, with a standard error of about 0.09. In 10, the form leaves a lasting rearrangement of the film. In 1, the form relaxes to another structure in HSE06. In 5, the form lies over another that a wider search found at its site.", "r²SCAN, whole hole": 531.71, "r²SCAN, half a hole": 531.55, "LAK, whole hole": 531.63}, {"member": "In:Ga:Zn = 3:1:2, cooled at 10 K/ps", "note": "Over 29 values, with a standard error of about 0.10. In 2, the form lies over another that a wider search found at its site. In 10, the form leaves a lasting rearrangement of the film. In 1, the form relaxes to another structure in HSE06.", "r²SCAN, whole hole": 531.71, "r²SCAN, half a hole": 531.55, "LAK, whole hole": 531.62}], "agreement": {"margin": 0.14, "all methods": {"on_each_member's_sign": {"agree": 3, "disagree": 0}, "on_each_pair's_order": {"agree": 0, "disagree": 0, "too_close_to_tell": 3}}, "r²SCAN, half a hole against r²SCAN, whole hole": {"on_each_member's_sign": {"agree": 3, "disagree": 0}, "on_each_pair's_order": {"agree": 0, "disagree": 0, "too_close_to_tell": 3}, "mean_difference": -0.153, "mean_absolute_difference_as_percent_of_the_mean_size": 0.0, "mean_absolute_difference_in_changes_between_members_as_percent_of_their_mean_size": null}, "LAK, whole hole against r²SCAN, whole hole": {"on_each_member's_sign": {"agree": 3, "disagree": 0}, "on_each_pair's_order": {"agree": 0, "disagree": 0, "too_close_to_tell": 3}, "mean_difference": -0.0833, "mean_absolute_difference_as_percent_of_the_mean_size": 0.0, "mean_absolute_difference_in_changes_between_members_as_percent_of_their_mean_size": null}}}, {"quantity": "the mean over a film of the edge of the most changed O within 4 Å at charge 0, in eV", "methods_and_checks": ["Plane-wave PAW DFT in VASP 6.6.1, with the potentials In_d, Ga_d_GW, Zn, O and H, at 450 eV, in a periodic amorphous cell of about 72 metal atoms, made self-consistent at the one k-point (¼, ¼, ¼). Each run begins with a rough one in PBEsol, which in a charged cell gives a BRMIX warning, as it starts from neutral atoms. Every run is a single point at a structure that r²SCAN relaxed in our DFT code, in a cell that a learned potential had quenched. A defect's structure is a minimum from a search about one site. It needn't be the lowest there, nor its charge the stable one. The cell has one defect for about 100 O, and a uniform background cancels any charge. Its O are matched to the perfect film's by the least movement, which also names any vacant site, and a distance from the defect is from the nearest of that site and its H. The O K edge is the absorption of X-rays by one O's 1s electron, in the dipole approximation, as the mean of three polarisations. The cell is made self-consistent, without spin, with a whole 1s electron or half of one taken from that O and from the cell, in the meta-GGA r²SCAN or LAK. With that density held, the empty levels are found at four special k-points. A line's energy is its level, plus the cost in total energy of the whole hole in the same functional, plus one constant for each method, which puts crystalline ZnO's highest peak at 537.6 eV, the median of seven published spectra, which span 1.1 eV. Lines are Gaussians, 1 eV wide at half height, and there are no vibrations or excitations of a second electron. Everything is for 528 to 548 eV. The edge is where the cross-section first reaches 0.25 Mb, the mean energy is weighted by it, and a peak is a maximum that stands out by 3% of the highest. An initial-state shift is the depth of r²SCAN's 1s level with no hole, less the mean in the perfect cell. For that, the levels of the half of the atoms that lie furthest from the defect are aligned with the perfect cell's. The O is the hydroxyl's, or at a vacancy the one within 4 Å whose level the vacancy changes most, up or down. It's compared with the O at the same site of the perfect film. A film's spectrum would be the mean over all its O. In, Ga and Zn count as bonded to O within 2.65, 2.35 and 2.5 Å, and to H within 2.45, 2.2 and 2.25, and H to O within 1.3. At three sites in r²SCAN with a whole hole, a 3×3×3 mesh in place of the four k-points changed the cross-section by 1% on average, and moved the edge and peaks by at most 0.1 eV, though a faint peak can come or go. No larger cell was tried, and no second code has repeated a spectrum. Six measured peaks of crystalline β-Ga₂O₃, In₂O₃ and Mg(OH)₂ were compared with our nearest ones. On the scale that we had fixed beforehand, from the highest peaks of ZnO and MgO, r²SCAN's with a whole hole were 1.0 eV off on average, or 30% of the peaks' spacing, which misses our bar of 15%. That matched different peaks of MgO, so after seeing the spectra we set the scale here on ZnO alone. On it the miss is 0.5 eV (15%) with a whole hole in either functional, which is no fresh test. Half a hole does as well on the oxides, but gives no separate first peak in the hydroxide. The heights weren't checked, and we found no measured spectrum of a film like these or of a defect. Sites with no such form, which can be most of them, give no value. Two sites that lead to one form count once, and a quantity is over those that have it in all its methods. The methods share their atoms, so they can agree on a difference that is only the sample's scatter."], "members": [{"member": "In:Ga:Zn = 3:1:0, cooled at 10 K/ps", "note": "Over 28 values, with a standard error of about 0.10. In 12, the form is shallow in r²SCAN, and may ionise in a larger cell. In 2, the form leaves a lasting rearrangement of the film. In 2, the form relaxes to another structure in HSE06.", "r²SCAN, whole hole": 531.4, "r²SCAN, half a hole": 531.19, "LAK, whole hole": 531.37}, {"member": "In:Ga:Zn = 3:1:1, cooled at 10 K/ps", "note": "Over 31 values, with a standard error of about 0.12. In 9, the form is shallow in r²SCAN, and may ionise in a larger cell. In 1, the form lies over another that a wider search found at its site. In 5, the form leaves a lasting rearrangement of the film. In 1, the form relaxes to another structure in HSE06.", "r²SCAN, whole hole": 531.54, "r²SCAN, half a hole": 531.32, "LAK, whole hole": 531.49}, {"member": "In:Ga:Zn = 3:1:2, cooled at 10 K/ps", "note": "Over 24 values, with a standard error of about 0.11. In 8, the form is shallow in r²SCAN, and may ionise in a larger cell. In 6, the form leaves a lasting rearrangement of the film.", "r²SCAN, whole hole": 531.59, "r²SCAN, half a hole": 531.38, "LAK, whole hole": 531.53}], "agreement": {"margin": 0.17, "all methods": {"on_each_member's_sign": {"agree": 3, "disagree": 0}, "on_each_pair's_order": {"agree": 0, "disagree": 0, "too_close_to_tell": 3}}, "r²SCAN, half a hole against r²SCAN, whole hole": {"on_each_member's_sign": {"agree": 3, "disagree": 0}, "on_each_pair's_order": {"agree": 1, "disagree": 0, "too_close_to_tell": 2}, "mean_difference": -0.213, "mean_absolute_difference_as_percent_of_the_mean_size": 0.0, "mean_absolute_difference_in_changes_between_members_as_percent_of_their_mean_size": null}, "LAK, whole hole against r²SCAN, whole hole": {"on_each_member's_sign": {"agree": 3, "disagree": 0}, "on_each_pair's_order": {"agree": 0, "disagree": 0, "too_close_to_tell": 3}, "mean_difference": -0.0467, "mean_absolute_difference_as_percent_of_the_mean_size": 0.0, "mean_absolute_difference_in_changes_between_members_as_percent_of_their_mean_size": null}}}, {"quantity": "the mean over a film of the mean energy of the most changed O within 4 Å at charge +2, in eV", "methods_and_checks": ["Plane-wave PAW DFT in VASP 6.6.1, with the potentials In_d, Ga_d_GW, Zn, O and H, at 450 eV, in a periodic amorphous cell of about 72 metal atoms, made self-consistent at the one k-point (¼, ¼, ¼). Each run begins with a rough one in PBEsol, which in a charged cell gives a BRMIX warning, as it starts from neutral atoms. Every run is a single point at a structure that r²SCAN relaxed in our DFT code, in a cell that a learned potential had quenched. A defect's structure is a minimum from a search about one site. It needn't be the lowest there, nor its charge the stable one. The cell has one defect for about 100 O, and a uniform background cancels any charge. Its O are matched to the perfect film's by the least movement, which also names any vacant site, and a distance from the defect is from the nearest of that site and its H. The O K edge is the absorption of X-rays by one O's 1s electron, in the dipole approximation, as the mean of three polarisations. The cell is made self-consistent, without spin, with a whole 1s electron or half of one taken from that O and from the cell, in the meta-GGA r²SCAN or LAK. With that density held, the empty levels are found at four special k-points. A line's energy is its level, plus the cost in total energy of the whole hole in the same functional, plus one constant for each method, which puts crystalline ZnO's highest peak at 537.6 eV, the median of seven published spectra, which span 1.1 eV. Lines are Gaussians, 1 eV wide at half height, and there are no vibrations or excitations of a second electron. Everything is for 528 to 548 eV. The edge is where the cross-section first reaches 0.25 Mb, the mean energy is weighted by it, and a peak is a maximum that stands out by 3% of the highest. An initial-state shift is the depth of r²SCAN's 1s level with no hole, less the mean in the perfect cell. For that, the levels of the half of the atoms that lie furthest from the defect are aligned with the perfect cell's. The O is the hydroxyl's, or at a vacancy the one within 4 Å whose level the vacancy changes most, up or down. It's compared with the O at the same site of the perfect film. A film's spectrum would be the mean over all its O. In, Ga and Zn count as bonded to O within 2.65, 2.35 and 2.5 Å, and to H within 2.45, 2.2 and 2.25, and H to O within 1.3. At three sites in r²SCAN with a whole hole, a 3×3×3 mesh in place of the four k-points changed the cross-section by 1% on average, and moved the edge and peaks by at most 0.1 eV, though a faint peak can come or go. No larger cell was tried, and no second code has repeated a spectrum. Six measured peaks of crystalline β-Ga₂O₃, In₂O₃ and Mg(OH)₂ were compared with our nearest ones. On the scale that we had fixed beforehand, from the highest peaks of ZnO and MgO, r²SCAN's with a whole hole were 1.0 eV off on average, or 30% of the peaks' spacing, which misses our bar of 15%. That matched different peaks of MgO, so after seeing the spectra we set the scale here on ZnO alone. On it the miss is 0.5 eV (15%) with a whole hole in either functional, which is no fresh test. Half a hole does as well on the oxides, but gives no separate first peak in the hydroxide. The heights weren't checked, and we found no measured spectrum of a film like these or of a defect. Sites with no such form, which can be most of them, give no value. Two sites that lead to one form count once, and a quantity is over those that have it in all its methods. The methods share their atoms, so they can agree on a difference that is only the sample's scatter."], "members": [{"member": "In:Ga:Zn = 3:1:0, cooled at 10 K/ps", "note": "Over 35 values, with a standard error of about 0.05. In 14, the form leaves a lasting rearrangement of the film. In 8, the form lies over another that a wider search found at its site. In 2, the form relaxes to another structure in HSE06.", "r²SCAN, whole hole": 538.31, "r²SCAN, half a hole": 538.47, "LAK, whole hole": 538.29}, {"member": "In:Ga:Zn = 3:1:1, cooled at 10 K/ps", "note": "Over 34 values, with a standard error of about 0.05. In 10, the form leaves a lasting rearrangement of the film. In 1, the form relaxes to another structure in HSE06. In 5, the form lies over another that a wider search found at its site.", "r²SCAN, whole hole": 538.35, "r²SCAN, half a hole": 538.52, "LAK, whole hole": 538.31}, {"member": "In:Ga:Zn = 3:1:2, cooled at 10 K/ps", "note": "Over 29 values, with a standard error of about 0.05. In 2, the form lies over another that a wider search found at its site. In 10, the form leaves a lasting rearrangement of the film. In 1, the form relaxes to another structure in HSE06.", "r²SCAN, whole hole": 538.39, "r²SCAN, half a hole": 538.56, "LAK, whole hole": 538.35}], "agreement": {"margin": 0.07, "all methods": {"on_each_member's_sign": {"agree": 3, "disagree": 0}, "on_each_pair's_order": {"agree": 0, "disagree": 0, "too_close_to_tell": 3}}, "r²SCAN, half a hole against r²SCAN, whole hole": {"on_each_member's_sign": {"agree": 3, "disagree": 0}, "on_each_pair's_order": {"agree": 1, "disagree": 0, "too_close_to_tell": 2}, "mean_difference": 0.167, "mean_absolute_difference_as_percent_of_the_mean_size": 0.0, "mean_absolute_difference_in_changes_between_members_as_percent_of_their_mean_size": null}, "LAK, whole hole against r²SCAN, whole hole": {"on_each_member's_sign": {"agree": 3, "disagree": 0}, "on_each_pair's_order": {"agree": 0, "disagree": 0, "too_close_to_tell": 3}, "mean_difference": -0.0333, "mean_absolute_difference_as_percent_of_the_mean_size": 0.0, "mean_absolute_difference_in_changes_between_members_as_percent_of_their_mean_size": null}}}, {"quantity": "the mean over a film of the mean energy of the most changed O within 4 Å at charge 0, in eV", "methods_and_checks": ["Plane-wave PAW DFT in VASP 6.6.1, with the potentials In_d, Ga_d_GW, Zn, O and H, at 450 eV, in a periodic amorphous cell of about 72 metal atoms, made self-consistent at the one k-point (¼, ¼, ¼). Each run begins with a rough one in PBEsol, which in a charged cell gives a BRMIX warning, as it starts from neutral atoms. Every run is a single point at a structure that r²SCAN relaxed in our DFT code, in a cell that a learned potential had quenched. A defect's structure is a minimum from a search about one site. It needn't be the lowest there, nor its charge the stable one. The cell has one defect for about 100 O, and a uniform background cancels any charge. Its O are matched to the perfect film's by the least movement, which also names any vacant site, and a distance from the defect is from the nearest of that site and its H. The O K edge is the absorption of X-rays by one O's 1s electron, in the dipole approximation, as the mean of three polarisations. The cell is made self-consistent, without spin, with a whole 1s electron or half of one taken from that O and from the cell, in the meta-GGA r²SCAN or LAK. With that density held, the empty levels are found at four special k-points. A line's energy is its level, plus the cost in total energy of the whole hole in the same functional, plus one constant for each method, which puts crystalline ZnO's highest peak at 537.6 eV, the median of seven published spectra, which span 1.1 eV. Lines are Gaussians, 1 eV wide at half height, and there are no vibrations or excitations of a second electron. Everything is for 528 to 548 eV. The edge is where the cross-section first reaches 0.25 Mb, the mean energy is weighted by it, and a peak is a maximum that stands out by 3% of the highest. An initial-state shift is the depth of r²SCAN's 1s level with no hole, less the mean in the perfect cell. For that, the levels of the half of the atoms that lie furthest from the defect are aligned with the perfect cell's. The O is the hydroxyl's, or at a vacancy the one within 4 Å whose level the vacancy changes most, up or down. It's compared with the O at the same site of the perfect film. A film's spectrum would be the mean over all its O. In, Ga and Zn count as bonded to O within 2.65, 2.35 and 2.5 Å, and to H within 2.45, 2.2 and 2.25, and H to O within 1.3. At three sites in r²SCAN with a whole hole, a 3×3×3 mesh in place of the four k-points changed the cross-section by 1% on average, and moved the edge and peaks by at most 0.1 eV, though a faint peak can come or go. No larger cell was tried, and no second code has repeated a spectrum. Six measured peaks of crystalline β-Ga₂O₃, In₂O₃ and Mg(OH)₂ were compared with our nearest ones. On the scale that we had fixed beforehand, from the highest peaks of ZnO and MgO, r²SCAN's with a whole hole were 1.0 eV off on average, or 30% of the peaks' spacing, which misses our bar of 15%. That matched different peaks of MgO, so after seeing the spectra we set the scale here on ZnO alone. On it the miss is 0.5 eV (15%) with a whole hole in either functional, which is no fresh test. Half a hole does as well on the oxides, but gives no separate first peak in the hydroxide. The heights weren't checked, and we found no measured spectrum of a film like these or of a defect. Sites with no such form, which can be most of them, give no value. Two sites that lead to one form count once, and a quantity is over those that have it in all its methods. The methods share their atoms, so they can agree on a difference that is only the sample's scatter."], "members": [{"member": "In:Ga:Zn = 3:1:0, cooled at 10 K/ps", "note": "Over 28 values, with a standard error of about 0.07. In 12, the form is shallow in r²SCAN, and may ionise in a larger cell. In 2, the form leaves a lasting rearrangement of the film. In 2, the form relaxes to another structure in HSE06.", "r²SCAN, whole hole": 538.32, "r²SCAN, half a hole": 538.41, "LAK, whole hole": 538.31}, {"member": "In:Ga:Zn = 3:1:1, cooled at 10 K/ps", "note": "Over 31 values, with a standard error of about 0.05. In 9, the form is shallow in r²SCAN, and may ionise in a larger cell. In 1, the form lies over another that a wider search found at its site. In 5, the form leaves a lasting rearrangement of the film. In 1, the form relaxes to another structure in HSE06.", "r²SCAN, whole hole": 538.41, "r²SCAN, half a hole": 538.53, "LAK, whole hole": 538.39}, {"member": "In:Ga:Zn = 3:1:2, cooled at 10 K/ps", "note": "Over 24 values, with a standard error of about 0.05. In 8, the form is shallow in r²SCAN, and may ionise in a larger cell. In 6, the form leaves a lasting rearrangement of the film.", "r²SCAN, whole hole": 538.48, "r²SCAN, half a hole": 538.6, "LAK, whole hole": 538.45}], "agreement": {"margin": 0.1, "all methods": {"on_each_member's_sign": {"agree": 3, "disagree": 0}, "on_each_pair's_order": {"agree": 1, "disagree": 0, "too_close_to_tell": 2}}, "r²SCAN, half a hole against r²SCAN, whole hole": {"on_each_member's_sign": {"agree": 3, "disagree": 0}, "on_each_pair's_order": {"agree": 1, "disagree": 0, "too_close_to_tell": 2}, "mean_difference": 0.11, "mean_absolute_difference_as_percent_of_the_mean_size": 0.0, "mean_absolute_difference_in_changes_between_members_as_percent_of_their_mean_size": 18.8}, "LAK, whole hole against r²SCAN, whole hole": {"on_each_member's_sign": {"agree": 3, "disagree": 0}, "on_each_pair's_order": {"agree": 1, "disagree": 0, "too_close_to_tell": 2}, "mean_difference": -0.02, "mean_absolute_difference_as_percent_of_the_mean_size": 0.0, "mean_absolute_difference_in_changes_between_members_as_percent_of_their_mean_size": 12.5}}}]}